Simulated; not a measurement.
{"formula": "Ca2LaCu2GaO7", "space_group": "P1", "property": "band gap", "method": {"name": "HSE06, without phonons or spin–orbit coupling", "program": "dft", "known_error": "In our tests on nine magnetic oxides of copper, HSE06's gap was always wider than the measured one, by 1.4 eV on average."}, "notes": ["The least direct gap is taken within one spin.", "Coordinates of k are in the reciprocal axes of the conventional cell.", "The remaining notes are on the crystal's structure and ground state.", "r²SCAN can choose the wrong magnetic order, or give one to a crystal that really has none."], "caution": "The crystal's structure or ground state is in some doubt; see the notes after the results.", "structure": {"cell": {"a": 5.371, "b": 5.513, "c": 11.736, "alpha": 77.29, "beta": 77.12, "gamma": 89.91}, "sites": [["Ca", "1a", 0, 0, 0], ["Ca", "1a", 0.154, 0.1003, 0.7133], ["Ca", "1a", 0.4985, 0.4307, 0.0025], ["Ca", "1a", 0.8073, 0.809, 0.3926], ["La", "1a", 0.3151, 0.2525, 0.4012], ["La", "1a", 0.6662, 0.6147, 0.7042], ["Cu", "1a", 0.0884, 0.5373, 0.8578], ["Cu", "1a", 0.2481, 0.6929, 0.5488], ["Cu", "1a", 0.5872, 0.0343, 0.8571], ["Cu", "1a", 0.7468, 0.1981, 0.5506], ["Ga", "1a", 0.3807, 0.8074, 0.1943], ["Ga", "1a", 0.8852, 0.443, 0.195], ["O", "1a", 0.0287, 0.7534, 0.1994], ["O", "1a", 0.0471, 0.3671, 0.0571], ["O", "1a", 0.3462, 0.7815, 0.854], ["O", "1a", 0.3437, 0.2894, 0.8347], ["O", "1a", 0.3898, 0.8619, 0.3416], ["O", "1a", 0.4703, 0.962, 0.563], ["O", "1a", 0.5274, 0.474, 0.5346], ["O", "1a", 0.5315, 0.4925, 0.1954], ["O", "1a", 0.5433, 0.0115, 0.0569], ["O", "1a", 0.8484, 0.7953, 0.8506], ["O", "1a", 0.841, 0.3002, 0.8411], ["O", "1a", 0.8806, 0.2387, 0.3416], ["O", "1a", 0.9772, 0.9243, 0.5566], ["O", "1a", 1.0184, 0.4171, 0.5588]], "relaxed_in": "r²SCAN", "starting_structure": "a calculated one from the Materials Project"}, "values": {"band_gap_eV": 2.38, "gap_type": "indirect", "valence_top_at": "zone-boundary point k = (0, 0.5, 0)", "conduction_bottom_at": "zone-boundary point k = (0.5, 0.5, 0.5)", "least_direct_gap_eV": 3.06, "least_direct_gap_at": "zone-boundary point k = (0.5, 0.5, 0.5)", "sizes_of_the_largest_moments_within_atomic_spheres_μB": {"Cu": 0.68}}, "ground_state": {"method": "r²SCAN", "program": "dft", "energy_above_hull_meV_per_atom": 39, "band_gap_eV": 0.23, "magnetic_order": "ferrimagnetic"}, "notes_on_the_results": {"notes": ["Both edges belong to the spin of the positive moments.", "The remaining notes are on the crystal's structure and ground state.", "Learned potentials relaxed some other structures of this formula and put them higher, and DFT didn't calculate them, so one may still be lower.", "Its opposed Cu moments are equal, as in an antiferromagnet, and it counts as ferrimagnetic only because no symmetry relates their sites."]}, "run_times": {"this_property": ["HSE06 single point with band energies (26 atoms, 32 k-points, bands at 5 k-points, spin-polarised): 2.3 min on 16 vCPUs (AMD EPYC)."]}}